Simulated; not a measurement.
{"formula": "TbPdIn", "space_group": "P-62m", "property": "surface energy and work function", "of": {"face": "(1 1 -2 0)", "terminations": ["2 Tb, with In at 0.42 Å beneath it as cut", "Tb, with 3 Pd at 0.70 Å beneath it as cut"]}, "method": {"name": "r²SCAN on a slab", "program": "our DFT code", "known_error": "In our r²SCAN tests, work functions were 0.2 eV too low on average and up to 0.7 (37 faces of 16 crystals), and five elements' mean surface energies within 21% of measurement; compounds' are untested."}, "notes": ["The surface stress is rough: in our test on one face of a metal, it went from 0.8 to 1.9 N/m with the mesh and the thickness.", "The slab's two sides differ, so its energy and stress are their means, and any pair of numbers is in the order of the terminations.", "The slab is bare and stoichiometric. A learned potential (PET-OMat) chose its cut and starting positions, from which r²SCAN relaxed it, with its middle held. A reconstruction may have been missed, and no other thickness was tried.", "The remaining notes are on the crystal's structure and ground state.", "Tb is calculated as trivalent, with its 4f electrons held in the core, so their moment and levels are left out. Its PAW file is pslibrary's, regenerated with an added f projector that was set by agreement with VASP."], "caution": "The crystal's structure or ground state is in some doubt; see the notes after the results.", "values": {"mean_surface_energy_J_per_m2": 1.33, "work_function_eV": [3.44, 3.71], "mean_tensile_surface_stress_averaged_over_directions_N_per_m": 0.5, "outer_atoms_move_out_from_slab_middle_A": [{"Tb": -0.24}, {"Tb": -0.24}]}, "structure": {"cell": {"a": 7.697, "c": 3.818}, "sites": [["Tb", "3f", 0.4085, 0, 0], ["Pd", "1a", 0, 0, 0], ["Pd", "2d", "1/3", "2/3", 0.5], ["In", "3g", 0.7412, 0, 0.5]], "relaxed_in": "r²SCAN", "starting_structure": "a calculated one from the Materials Project", "slab": {"atoms": 27, "thickness_A": 11.5, "surface_cell": {"a": 3.82, "b": 13.33, "gamma": 90.0}}}, "ground_state": {"method": "r²SCAN", "program": "our DFT code", "energy_above_hull_meV_per_atom": 0, "magnetic_order_without_4f_moments": "none"}, "notes_on_the_results": {"notes": ["The cut breaks 15.7 Tb–In (3.35 Å), 13.8 Tb–Pd (3.01 to 3.14 Å) and 7.9 Pd–In (2.76 to 2.90 Å) bonds per nm², for the two new faces together.", "Another cut of this face gives 1.29 J/m², as the mean of its two sides.", "The remaining notes are on the crystal's structure and ground state.", "Learned potentials relaxed some other structures of this formula and put them higher, and DFT didn't calculate them, so one may still be lower."]}, "run_times": {"this_property": ["The learned potential PET-OMat, first guess at the structure, which DFT may not use (9 atoms): 8 s on 4 vCPUs (AMD EPYC).", "The learned potential PET-OMat, screening and relaxations of candidate slabs, 3 runs (at most 112 atoms): from 63 s (1 face) to 3.9 min (9 faces) on 16 vCPUs, summing to 6.6 min.", "Our DFT code, r²SCAN relaxation in a fixed cell, 5 runs (cell with vacuum, 5 steps): from 33 s (18 atoms, 50 k-points) to 80 s (36 atoms, 30 k-points) on 16 vCPUs (AMD EPYC), summing to 4.7 min.", "Our DFT code, r²SCAN single point, 6 runs: from 48 s (18 atoms, 120 k-points, cell with vacuum) to 85 s (36 atoms, 60 k-points, cell with vacuum) on 16 vCPUs (AMD EPYC), summing to 6.4 min.", "Our DFT code, r²SCAN single point, 3 runs (9 atoms): from 2.3 min (1,176 k-points) to 2.6 min (1,200 k-points) on 4 vCPUs (AMD EPYC), summing to 7.3 min.", "Together these used 5.2 vCPU-hours.", "These runs were for 5 cuts of its faces together."]}}